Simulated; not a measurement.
{"series": "Ions by the loss of CO from M(CO)3(PH3), in the gas", "what_changes": "the central atom, M", "about": "These values are gathered from the members' own records, and the series may have further members that aren't given here. A pair of members is compared in the methods that have both. The methods disagree on it if two put it in opposite orders, each by more than any stated margin, and it's otherwise too close to tell if one is within that margin. Signs are counted likewise. A percentage is null where the mean size is within the margin. Agreement between methods doesn't show that they're right.", "quantities": [{"quantity": "the threshold at 0 K of dissociative ionisation, in eV", "methods_and_checks": ["A threshold is the least energy that an electron has to bring for the parts at rest, with no barrier or resonance calculated, and a negative one means that the step gives out energy. Single points in PySCF, in a triple-zeta basis with diffuse functions (quadruple zeta for CCSD(T)), on ωB97X-D3(BJ) structures, with a shared spin–orbit shift and, unless the value is vertical, zero-point energy. A member may never have been made. Each ion has the lowest form that any start reached. Other isomers weren't searched for, and may lie lower. The check that follows covers only the members that are marked as within it. On 16 measured thresholds of dissociative ionisation (of halomethanes, three hydrides and three carbonyls), ωB97M-V is off by a mean of 0.25 eV (2.1%), which passes the limit of 3% that was set beforehand, as do its trends."], "agreement": {"all methods": {"on_each_pair's_order": {"agree": 9, "disagree": 5, "too_close_to_tell": 1}}, "PBE0-D3(BJ) against ωB97M-V": {"on_each_pair's_order": {"agree": 14, "disagree": 1}, "mean_difference": 0.447, "mean_absolute_difference_as_percent_of_the_mean_size": 5.4}, "r²SCAN-D4 against ωB97M-V": {"on_each_pair's_order": {"agree": 10, "disagree": 3, "too_close_to_tell": 2}, "mean_difference": 0.883, "mean_absolute_difference_as_percent_of_the_mean_size": 10.7}, "B2GP-PLYP-D3(BJ) against ωB97M-V": {"on_each_pair's_order": {"agree": 10, "disagree": 5}, "mean_difference": 0.93, "mean_absolute_difference_as_percent_of_the_mean_size": 11.3}, "CCSD(T) against ωB97M-V": {"on_each_pair's_order": {"agree": 12, "disagree": 3}, "mean_difference": 0.477, "mean_absolute_difference_as_percent_of_the_mean_size": 5.8}}}, {"quantity": "the threshold at 0 K of dissociative attachment, with the electron on what remains, in eV"}]}